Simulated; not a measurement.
{"title": "On fluorinated bixbyite In₂O₃(111), with 3.4 F per nm², one In atom takes 2 Br in exchange for the surface's halide", "sort": "ligand exchange", "process": "A model of a step in thermal atomic layer etching. Materials and reagents are varied systematically, so this pair needn't be a known or workable etch.", "surface": "fluorinated bixbyite In₂O₃(111), with 3.4 F per nm². The reacting atom is one of the top In atoms, chosen for its bonds to F. It starts with 3 O and 3 F as neighbours, of which no F is terminal.", "notation": "Each energy is that of its equation's right side less the left, so it's negative where energy is released. What isn't in square brackets is a gas.", "series": [{"series": "On fluorides and fluorinated surfaces, a metal atom takes 2 Br in exchange for the surface's halide", "what_changes": "the surface", "here": "fluorinated bixbyite In₂O₃(111), with 3.4 F per nm²"}, {"series": "On fluorinated bixbyite In₂O₃(111), with 3.4 F per nm², one In atom takes 2 of an anionic ligand in exchange for the surface's halide", "what_changes": "the ligand", "here": "Br"}, {"series": "On fluorinated bixbyite In₂O₃(111), with 3.4 F per nm², one In atom takes one Br after another", "what_changes": "their number", "here": 2}], "method": {"slab": "The slab was cut from the bulk crystal, with 3 trilayers, of which the lowest is held. Some of the top layer's O were each exchanged for two F, at places that were sought with the learned potential PET-MAD and ranked in r²SCAN+rVV10. Its back has the same ending, which is held too. For this record DFT relaxed all but the 43 held atoms of the slab's 126 (In₄₈O₆₆F₁₂), in a periodic cell of 14.32 by 14.32 Å at 120° (1.78 nm²) that is 27.5 Å high.", "dft": "Plane-wave PAW DFT in our DFT code, with a cutoff of 570 eV (around which the plane waves fade out), a 2×2 mesh of k-points shifted from Γ by 0.5 and 0.5 of a step, Gaussian smearing of 0.02 eV and a dipole correction. Each gas is one molecule in a box, at the same cutoff. Structures were converged on r²SCAN+rVV10's own forces, to 0.03 eV/Å unless a doubt says otherwise, by our optimiser, in which a learned potential only chooses the next point. Each energy is then a single point with a search for lower electronic states, magnetic ones included. The values in HSE06-D3(BJ), rev-vdW-DF2, RPBE and ωB97M-V are such single points on r²SCAN+rVV10's structures, and not those methods' own minima or saddles. RPBE has no dispersion term, so can put a state that dispersion binds, as it does a large adsorbed molecule, far too high.", "search": "Each changed surface was searched with the potential PET-MAD-S 1.6, learned from r²SCAN without spin, with D3(BJ) added, in 144 to 576 relaxations from random starts, short hot dynamics, ligands placed anew and hops of anions. Only forms in which every ligand is whole and bonded to the reacting atom, and no other metal atom has moved by over 1.6 Å, were counted. Those counts include a deeper search, from new starts and with more moves of anions, for the surface with 2 Br on its In atom and 2 F fewer and the surface without its In atom and 3 F. The vacancy was also searched without the limit on moves, which gained 0.1 eV at most. Molecules' shapes and spins were searched with the learned potential OrbMol-v2. DFT relaxed the lowest one or few of each, and its own lowest is given. A lower form may exist."}, "known_errors": ["This sort missed our check against the temperatures at which chlorosilanes and TiCl₄ begin to etch fluoride powders, which tests only an order. Over 17 cases, the energy of an atom's whole removal from one flat face in r²SCAN+rVV10 put 28 of 38 like pairs (74%) in the measured order, where the mark was 75% and chance gives 50%. Those cases rest on seven slabs, and no other ligand or sort of surface was tested.", "A search with twice the effort and another seed led DFT to a form of one of the changed surfaces over 0.1 eV lower in 11 of 46 repeated cases (by up to 1.33 eV). Those repeats were made without any deeper search. On halides, slabs with 1.5 to 2.1 times the atoms changed 12 cases' energies by 0.076 eV on average (2.1% of their mean size), and by at most 0.22. VASP, on the same structures and where it found the same total moments, changed 26 cases' energies by 0.035 eV on average (1.3% of their mean size), and by at most 0.18. A finer k-mesh changed 24 cases' energies by 0.007 eV on average (0.2% of their mean size), and by at most 0.08.", "With two or more ligands on the atom, one search alone can miss a far lower form. ", "Molecules and crystals passed our check of the changes between like cases, against measured or tabulated enthalpies, which include the vibrations that these energies lack. r²SCAN+rVV10's mean errors, with their shares of the enthalpies' mean size, were 0.17 eV (5%) for 19 sublimations of halides, 0.10 eV (9%) for 13 gaseous dimers and adducts, 0.31 eV (33%) for 9 gas reactions that each exchange two to four F for Cl (half of it from InF₃ alone) and 0.33 eV (35%) for 4 reactions that form gaseous acetylacetonates. In the first two groups its values mostly lie above the enthalpies. On r²SCAN+rVV10's structures the four shares were 4, 8, 50 and 52% in HSE06-D3(BJ); 11, 10, 39 and 46% in rev-vdW-DF2; 43, 42, 41 and 53% in RPBE; 4, 5, 35 and 24% in ωB97M-V.", "Energies are electronic ones, extrapolated to no smearing, with no zero-point, thermal or entropy terms and no spin–orbit coupling. They hold for this slab and coverage, and the slab's size wasn't varied for this case.", "These are differences between minima. No barrier was calculated, nor any decomposition of the ligands, and each gas is the one written molecule, though some would condense or form larger ones."], "values": [{"quantity": "energy to take up the last ligand from its acid", "definition": "[the surface with 1 Br on its In atom and 1 F fewer] + HBr → [the surface with 2 Br on its In atom and 2 F fewer] + HF", "eV": {"r²SCAN+rVV10": -0.44, "HSE06-D3(BJ)": -0.71, "rev-vdW-DF2": -0.42, "RPBE": -0.19, "ωB97M-V": -0.49}, "agreement": "The 4 methods with dispersion agree on the sign, and span 0.29 eV, or 66% of r²SCAN+rVV10's value. RPBE, without dispersion, has the same sign as r²SCAN+rVV10."}, {"quantity": "energy for the atom to leave with its ligands", "definition": "[the surface with 2 Br on its In atom and 2 F fewer] → [the surface without its In atom and 3 F] + InFBr₂", "eV": {"r²SCAN+rVV10": 5.94, "HSE06-D3(BJ)": 5.79, "rev-vdW-DF2": 4.85, "RPBE": 2.79, "ωB97M-V": 6.02}, "agreement": "The 4 methods with dispersion agree on the sign, and span 1.17 eV, or 20% of r²SCAN+rVV10's value. RPBE, without dispersion, has the same sign as r²SCAN+rVV10."}, {"quantity": "energy for the atom to leave as its plain halide", "definition": "[the starting surface] → [the surface without its In atom and 3 F] + InF₃", "eV": {"r²SCAN+rVV10": 6.65, "HSE06-D3(BJ)": 6.17, "rev-vdW-DF2": 5.54, "RPBE": 3.88, "ωB97M-V": 6.68}, "agreement": "The 4 methods with dispersion agree on the sign, and span 1.14 eV, or 17% of r²SCAN+rVV10's value. RPBE, without dispersion, has the same sign as r²SCAN+rVV10."}, {"quantity": "energy of the whole removal from this site", "definition": "[the starting surface] + 2 HBr → [the surface without its In atom and 3 F] + InFBr₂ + 2 HF", "eV": {"r²SCAN+rVV10": 4.93, "HSE06-D3(BJ)": 4.26, "rev-vdW-DF2": 3.89, "RPBE": 2.28, "ωB97M-V": 4.93}, "agreement": "The 4 methods with dispersion agree on the sign, and span 1.04 eV, or 21% of r²SCAN+rVV10's value. RPBE, without dispersion, has the same sign as r²SCAN+rVV10."}, {"quantity": "dimerisation energy of the product", "definition": "2 InFBr₂ → (InFBr₂)₂", "eV": {"r²SCAN+rVV10": -2.1, "HSE06-D3(BJ)": -1.93, "rev-vdW-DF2": -1.74, "RPBE": -1.33, "ωB97M-V": -2.05}, "agreement": "The 4 methods with dispersion agree on the sign, and span 0.36 eV, or 17% of r²SCAN+rVV10's value. RPBE, without dispersion, has the same sign as r²SCAN+rVV10."}, {"quantity": "energy to take up the last ligand from another reagent", "definition": "[the surface with 1 Br on its In atom and 1 F fewer] + SiBr₄ → [the surface with 2 Br on its In atom and 2 F fewer] + SiFBr₃", "eV": {"r²SCAN+rVV10": -0.99, "HSE06-D3(BJ)": -1.12, "rev-vdW-DF2": -0.9, "RPBE": -0.65, "ωB97M-V": -1.02}, "agreement": "The 4 methods with dispersion agree on the sign, and span 0.22 eV, or 22% of r²SCAN+rVV10's value. RPBE, without dispersion, has the same sign as r²SCAN+rVV10."}, {"quantity": "energy of the whole removal from this site by that reagent", "definition": "[the starting surface] + 2 SiBr₄ → [the surface without its In atom and 3 F] + InFBr₂ + 2 SiFBr₃", "eV": {"r²SCAN+rVV10": 3.83, "HSE06-D3(BJ)": 3.45, "rev-vdW-DF2": 2.93, "RPBE": 1.37, "ωB97M-V": 3.86}, "agreement": "The 4 methods with dispersion agree on the sign, and span 0.93 eV, or 24% of r²SCAN+rVV10's value. RPBE, without dispersion, has the same sign as r²SCAN+rVV10."}], "notes": ["In the search for the surface with 2 Br on its In atom and 2 F fewer, the learned potential met a form 0.66 eV below its own lowest, in which a ligand was no longer bonded to the reacting atom, and which DFT didn't calculate. That form was passed over, so the state may be metastable."], "states": {"about": "All of these are r²SCAN+rVV10's, unless a key names another method. An atom's number is its place in the cell, and a bonded neighbour is any atom within about 1.3 times the sum of the covalent radii. A slab's gap and edges are those of the whole thin slab at its k-points, surface states and underside included, so they aren't the material's own. Those points omit Γ, so they can overstate even the slab's gap, and serve only to compare states. Where a molecule has no bound empty level, its LUMO is a state of its box. The dipole is the whole cell's, and is positive where its positive end is on top. Numbers differ from state to state. Positions are those of the reacting atom, its ligands and their bonded neighbours, or of the atoms around a vacancy, with the vacuum along +z.", "each": [{"state": "the starting surface", "formula": "In₄₈O₆₆F₁₂", "bonded_neighbours_Å": {"In102": "O85 2.11, O86 2.11, O84 2.11, F122 2.22, F123 2.22, F121 2.22"}, "bonds_that_tie_it_to_the_surface_Å": {"In102": [2.11, 2.11, 2.11, 2.22, 2.22, 2.22]}, "bader_charges_e": {"In102": 2.03}, "gap_eV": {"r²SCAN+rVV10": 1.99, "HSE06-D3(BJ)": 2.96}, "band_edges_from_the_vacuum_eV": {"r²SCAN+rVV10": {"highest_filled": -7.25, "lowest_empty": -5.26}, "HSE06-D3(BJ)": {"highest_filled": -7.94, "lowest_empty": -4.98}}, "dipole_e_Å": 0.04, "positions_Å": "O84 15.99 0.97 12.30; O85 14.33 -1.93 12.30; O86 12.65 0.96 12.30; In102 14.32 0.00 13.16; F121 14.38 1.89 14.32; F122 12.66 -0.89 14.32; F123 15.92 -0.99 14.32"}, {"state": "the surface with 1 Br on its In atom and 1 F fewer", "formula": "In₄₈O₆₆BrF₁₁", "bonded_neighbours_Å": {"In102": "O84 2.09, O86 2.11, O85 2.12, F121 2.24, F122 2.24, Br126 2.75"}, "bonds_that_tie_it_to_the_surface_Å": {"In102": [2.09, 2.11, 2.12, 2.24, 2.24]}, "ligands'_bonds_to_metal_atoms_Å": ["Br: Br126–In101 2.96, Br126–In102 2.75, Br126–In111 2.75"], "rise_from_its_starting_place_Å": 0.02, "bader_charges_e": {"In102": 1.94, "Br126": -0.53}, "gap_eV": {"r²SCAN+rVV10": 2.02, "HSE06-D3(BJ)": 2.98}, "dipole_e_Å": 0.07}, {"state": "the surface with 2 Br on its In atom and 2 F fewer", "formula": "In₄₈O₆₆Br₂F₁₀", "other_starts_relaxed_by_dft_lie_higher_by_eV": [0.0], "bonded_neighbours_Å": {"In102": "O84 2.10, O85 2.10, O86 2.11, F121 2.24, Br126 2.82, Br125 2.83"}, "bonds_that_tie_it_to_the_surface_Å": {"In102": [2.1, 2.1, 2.11, 2.24]}, "ligands'_bonds_to_metal_atoms_Å": ["Br: Br125–In101 2.85, Br125–In102 2.83, Br125–In111 2.75", "Br: Br126–In100 2.94, Br126–In102 2.82, Br126–In109 2.69"], "rise_from_its_starting_place_Å": 0.05, "bader_charges_e": {"In102": 1.86, "Br125": -0.54, "Br126": -0.54, "sum over the ligands": -1.08}, "gap_eV": {"r²SCAN+rVV10": 2.04, "HSE06-D3(BJ)": 3.0}, "band_edges_from_the_vacuum_eV": {"r²SCAN+rVV10": {"highest_filled": -7.22, "lowest_empty": -5.18}, "HSE06-D3(BJ)": {"highest_filled": -7.91, "lowest_empty": -4.91}}, "dipole_e_Å": 0.08, "positions_Å": "O84 15.97 0.98 12.33; O85 14.32 -1.92 12.32; O86 12.68 0.94 12.37; In100 12.58 3.09 13.11; In101 12.52 -3.06 13.09; In102 14.36 -0.02 13.21; In109 16.27 2.97 13.47; In111 10.78 0.19 13.48; F121 16.01 -1.03 14.33; Br125 12.57 -1.08 15.14; Br126 14.41 2.02 15.16"}, {"state": "HBr", "formula": "HBr", "bonded_neighbours_Å": {"H1": "Br2 1.42"}, "bader_charges_e": {"H1": 0.13, "Br2": -0.13}}, {"state": "HF", "formula": "HF", "bonded_neighbours_Å": {"H1": "F2 0.92"}, "bader_charges_e": {"H1": 0.72, "F2": -0.72}}, {"state": "the surface without its In atom and 3 F", "formula": "In₄₇O₆₆F₉", "other_starts_relaxed_by_dft_lie_higher_by_eV": [0.38, 0.4, 0.47], "bonded_neighbours_Å": {"O86": "In110 2.06, In61 2.08, In100 2.13", "O85": "In109 2.06, In59 2.08, In101 2.13", "O84": "In108 2.06, In60 2.08, In99 2.13", "F120": "In110 2.12, In101 2.21", "F121": "In109 2.12, In99 2.21", "In110": "O86 2.06, O92 2.15, O89 2.15, O117 2.16, F120 2.12", "In109": "O85 2.06, O91 2.15, O88 2.15, O119 2.16, F121 2.12", "In108": "O84 2.06, O90 2.15, O87 2.15, O118 2.16, F122 2.12"}, "gap_eV": {"r²SCAN+rVV10": 1.71, "HSE06-D3(BJ)": 2.71}, "dipole_e_Å": 0.43, "positions_Å": "O84 16.06 0.93 12.23; O85 14.26 -1.97 12.23; O86 12.65 1.04 12.23; In108 16.14 2.71 13.27; In109 15.75 -2.93 13.27; In110 11.07 0.22 13.27; F120 12.13 -1.15 14.48; F121 16.41 -1.32 14.48"}, {"state": "InFBr₂", "formula": "InBr₂F", "bonded_neighbours_Å": {"In1": "F2 1.93, Br4 2.43, Br3 2.43"}, "bader_charges_e": {"In1": 1.61, "F2": -0.7, "Br3": -0.46, "Br4": -0.46}, "homo_lumo_gap_eV": {"r²SCAN+rVV10": 4.29, "HSE06-D3(BJ)": 5.11}, "positions_Å": "In1 8.30 8.26 7.95; F2 9.03 8.72 6.22; Br3 6.97 6.23 8.07; Br4 8.80 9.77 9.79"}, {"state": "InF₃", "formula": "InF₃", "bonded_neighbours_Å": {"In1": "F4 1.92, F3 1.92, F2 1.92"}, "bader_charges_e": {"In1": 2.05, "F4": -0.68}}, {"state": "(InFBr₂)₂", "formula": "In₂Br₄F₂", "bonded_neighbours_Å": {"In1": "F6 2.11, F2 2.11, Br4 2.42, Br3 2.42", "In5": "F2 2.11, F6 2.11, Br7 2.42, Br8 2.42"}, "bader_charges_e": {"In1": 1.68, "In5": 1.68, "F6": -0.75, "Br8": -0.47}}, {"state": "SiBr₄", "formula": "SiBr₄", "bonded_neighbours_Å": {"Si1": "Br4 2.19, Br3 2.19, Br5 2.19, Br2 2.19"}, "bader_charges_e": {"Si1": 2.72, "Br5": -0.68}}, {"state": "SiFBr₃", "formula": "SiBr₃F", "bonded_neighbours_Å": {"Si1": "F2 1.58, Br3 2.18, Br4 2.18, Br5 2.18"}, "bader_charges_e": {"Si1": 2.94, "F2": -0.86, "Br5": -0.69}}]}, "run_times": ["r²SCAN+rVV10 relaxation in our DFT code, with the learned potential PET-MAD choosing the steps, 12 runs (122 to 126 atoms): 87 to 196 s each on 16 vCPUs (AMD EPYC).", "r²SCAN+rVV10 single point in our DFT code, with a search for lower electronic states, 12 runs (122 to 126 atoms): 194 to 321 s each on 16 vCPUs (AMD EPYC).", "search for low forms with the learned potential PET-MAD and D3(BJ), 7 runs (122 to 126 atoms): 813 to 3,901 s each on 16 vCPUs (AMD EPYC, Intel Xeon).", "search for low forms with the learned potential PET-MAD and D3(BJ) (126 atoms): 1,986 s on 32 vCPUs (AMD EPYC).", "rev-vdW-DF2 single point in our DFT code, with a search for lower electronic states, 5 runs (122 to 126 atoms): 163 to 227 s each on 16 vCPUs (AMD EPYC, Intel Xeon).", "RPBE single point in our DFT code, with a search for lower electronic states, 5 runs (122 to 126 atoms): 143 to 189 s each on 16 vCPUs (AMD EPYC).", "HSE06-D3(BJ) single point in our DFT code, with a search for lower electronic states, 4 runs (122 to 126 atoms): 29 to 31 s each on one H200.", "ωB97M-V single point in our DFT code, with a search for lower electronic states, 4 runs (122 to 126 atoms): 99 to 112 s each on one H200.", "search for a molecule's low forms with the learned potential OrbMol-v2, 7 runs (2 to 7 atoms): 8 to 20 s each on 8 vCPUs (AMD EPYC, Intel Xeon).", "r²SCAN+rVV10 relaxation of a molecule in our DFT code, with the learned potential OrbMol-v2 choosing the steps, 7 runs (2 to 8 atoms): 12 to 38 s each on 16 vCPUs (AMD EPYC).", "r²SCAN+rVV10 single point of a molecule in our DFT code, with a search for lower electronic states, 6 runs (2 to 5 atoms): 32 to 51 s each on 8 vCPUs (AMD EPYC).", "rev-vdW-DF2 single point of a molecule in our DFT code, with a search for lower electronic states, 6 runs (2 to 5 atoms): 18 to 36 s each on 8 vCPUs (AMD EPYC).", "RPBE single point of a molecule in our DFT code, with a search for lower electronic states, 6 runs (2 to 5 atoms): 9 to 21 s each on 8 vCPUs (AMD EPYC).", "HSE06-D3(BJ) single point of a molecule in our DFT code, with a search for lower electronic states, 3 runs (2 to 4 atoms): 19 to 23 s each on 8 vCPUs (AMD EPYC).", "ωB97M-V single point of a molecule in our DFT code, with a search for lower electronic states, 3 runs (2 to 4 atoms): 58 to 66 s each on 8 vCPUs (AMD EPYC).", "HSE06-D3(BJ) single point in our DFT code, with a search for lower electronic states (122 atoms): 34 s on one H100.", "ωB97M-V single point in our DFT code, with a search for lower electronic states (122 atoms): 114 s on one H100.", "HSE06-D3(BJ) single point of a molecule in our DFT code, with a search for lower electronic states, 4 runs (4 to 8 atoms): 8 to 11 s each on one H200.", "ωB97M-V single point of a molecule in our DFT code, with a search for lower electronic states, 3 runs (4 to 8 atoms): 12 to 17 s each on one H200.", "r²SCAN+rVV10 single point of a molecule in our DFT code, with a search for lower electronic states (8 atoms): 29 s on 16 vCPUs (AMD EPYC).", "rev-vdW-DF2 single point of a molecule in our DFT code, with a search for lower electronic states (8 atoms): 31 s on 16 vCPUs (AMD EPYC).", "RPBE single point of a molecule in our DFT code, with a search for lower electronic states (8 atoms): 13 s on 16 vCPUs (AMD EPYC).", "ωB97M-V single point of a molecule in our DFT code, with a search for lower electronic states (5 atoms): 17 s on one H100."]}